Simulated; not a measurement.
{"formula": "Ba2Sr5Bi3O2", "space_group": "I4/mmm", "property": "relaxed structure and formation energy", "method": {"name": "r²SCAN+rVV10", "program": "our DFT code"}, "notes": ["A learned potential took the relaxation's first steps, and DFT finished it. No distortion of lower symmetry was looked for, except any that an order of spins or orbitals brings, so the crystal may be unstable against one.", "The values with spin–orbit coupling rest on a further run, with no atom moved and the spins started along c. All the others leave it out. In our tests on six compounds, our DFT code and VASP differed by 0.01 eV per atom on average in the coupling's effect on the formation energy.", "The hull is built from a list of measured and predicted phases of these elements, in the same method. Most of those were relaxed by a learned potential and then loosely by DFT, which in a few left the potential's cell as it was.", "Without spin–orbit coupling, which lowers free atoms of Tl, Pb, Bi and Po, the cohesive energy is too high.", "The states at the Fermi level are averaged over about 0.1 eV.", "A label such as Sr1 counts that element's sites, in the structure's order.", "The formation energy is relative to bcc Ba, fcc Sr (ferromagnetic in r²SCAN+rVV10, unlike the real metal; the moments lower that metal by about 8 meV per Sr atom), rhombohedral Bi and O₂ molecules.", "Our list of phases has no other structure of this formula, so none was compared."], "caution": "Some of these results are doubtful; see the notes after them.", "structure": {"cell": {"a": 5.07, "c": 29.124}, "sites": [["Ba", "4e", 0, 0, 0.2035], ["Sr", "2a", 0, 0, 0], ["Sr", "8g", 0, 0.5, 0.0933], ["Bi", "2b", 0, 0, 0.5], ["Bi", "4e", 0, 0, 0.3273], ["O", "4e", 0, 0, 0.0846]], "relaxed_in": "r²SCAN+rVV10", "before_relaxation": {"source": "a calculated one from the Alexandria database", "space_group": "I4/mmm", "cell": {"a": 5.144, "c": 29.427}, "sites": [["Ba", "4e", 0, 0, 0.2027], ["Sr", "2a", 0, 0, 0], ["Sr", "8g", 0, 0.5, 0.093], ["Bi", "2b", 0, 0, 0.5], ["Bi", "4e", 0, 0, 0.3268], ["O", "4e", 0, 0, 0.085]]}}, "values": {"formation_energy_eV_per_atom": -1.769, "energy_above_hull_meV_per_atom": 32, "cohesive_energy_eV_per_atom": 4.06, "band_gap_eV": 0.0, "states_at_fermi_level_per_eV_per_atom": 0.35, "unenhanced_sommerfeld_coefficient_mJ_per_K2_per_mol_of_atoms": 0.83, "density_g_per_cm3": 6.09, "volume_Å3_per_atom": 31.19, "magnetic_order": "ferromagnetic", "kind_of_order_is_decided_in_this_method": false, "net_moment_μB_per_formula_unit": 0.81, "formation_energy_with_spin_orbit_eV_per_atom": -1.752, "band_gap_with_spin_orbit_eV": 0.0, "states_at_fermi_level_with_spin_orbit_per_eV_per_atom": 0.35, "dimensions_of_bonding": 3, "is_polar": false, "nearest_neighbours_Å": {"Sr–O": 2.47, "Sr–Bi": 3.43, "Ba–O": 3.46}, "neighbours": {"Ba": "1 O at 3.46 Å and 5 Bi (1 at 3.60 and 4 at 3.70 Å)", "Sr1": "2 O at 2.47 Å (180° apart) and 4 Bi at 3.58 Å", "Sr2": "2 O at 2.55 Å (169° apart), 4 Bi (2 at 3.43 and 2 at 3.72 Å) and 6 Sr (4 at 3.58 and 2 at 3.72 Å)", "Bi1": "12 Sr (4 at 3.58 and 8 at 3.72 Å) [cuboctahedron]", "Bi2": "4 Sr at 3.43 Å and 5 Ba (1 at 3.60 and 4 at 3.70 Å)", "O": "5 Sr (1 at 2.47 and 4 at 2.55 Å) and 1 Ba at 3.46 Å [OSr₅Ba octahedron, uneven bonds, angles 84 to 96°]"}, "lowest_mixture_of_other_formulas": [{"formula": "Ba2Sr2Bi2O", "space_group": "I4/mmm", "share_of_atoms": 0.575, "formation_energy_eV_per_atom": -1.783, "structure_is_from": "Alexandria"}, {"formula": "Sr4Bi2O", "space_group": "I4mm", "share_of_atoms": 0.3, "formation_energy_eV_per_atom": -1.739, "structure_is_from": "the Materials Project"}, {"formula": "SrO", "space_group": "Fm-3m", "share_of_atoms": 0.083, "formation_energy_eV_per_atom": -3.043, "structure_is_from": "the Materials Project"}, {"formula": "BaSr17", "space_group": "C2/m", "share_of_atoms": 0.042, "formation_energy_eV_per_atom": -0.011, "structure_is_by_analogy": true}], "energy_above_that_mixture_meV_per_atom": 32}, "notes_on_the_results": {"notes": ["The relaxed crystal is itself among the listed phases, one from Alexandria.", "The magnetic order is undecided, since no order with opposed spins was tried. DFT often gives a metal weak moments that the real one lacks, so this one's may not be real."], "on_the_method": {"known_error": "On compounds with a large volume per atom in our tests, it missed measured formation enthalpies by 0.06 eV per atom and volumes by 1.7% on average. Its competing phases and elements may have used any of our builds. Put on one zero, their energies agreed within 0.13 meV per atom in nine of ten, but about one magnetic run in fifty ended in another state."}}, "run_times": {"relaxation_and_ground_state": ["The learned potential PET-MAD, first guess at the structure, which DFT may not use (12 atoms): 14 s on 4 vCPUs (AMD EPYC).", "Our DFT code, r²SCAN+rVV10 single point, 2 runs (12 atoms): 13 s (128 k-points, light settings) and 17 s (25 k-points, spin-polarised) on 4 vCPUs (AMD EPYC).", "Our DFT code, r²SCAN+rVV10 single point, 4 runs (12 atoms): from 8 s (128 k-points, spin-polarised, light settings) to 16 s (256 k-points, spin-polarised) on 16 vCPUs (AMD EPYC), summing to 44 s.", "Our DFT code, r²SCAN+rVV10 relaxation, 2 runs (12 atoms): 18 s (128 k-points, 6 steps) and 31 s (100 k-points, spin-polarised, 8 steps) on 16 vCPUs (AMD EPYC).", "Our DFT code, r²SCAN+rVV10 single point with band energies (12 atoms, 256 k-points, bands at 91 k-points, spin-polarised): 31 s on 16 vCPUs (AMD EPYC).", "Our DFT code, r²SCAN+rVV10 single point with density of states (12 atoms, 49 k-points, 392-point k-mesh for the density of states, spin-polarised): 19 s on 16 vCPUs (AMD EPYC).", "Our DFT code, r²SCAN+rVV10+SOC single point with density of states (12 atoms, 49 k-points, 392-point k-mesh for the density of states): 35 s on 16 vCPUs (AMD EPYC).", "Together these used 50 vCPU-minutes."]}}